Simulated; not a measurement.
{"series": "H, at the dangling bond that H159 leaves in a stack of Si₃N₄ on the polar faces of Al₀.₂₅Ga₀.₇₅N, and in stacks of the same bonding, by the channel's share of Al", "what_changes": "the channel's share of Al", "about": "These values are gathered from the members' own records, and the series may have further members that aren't given here. A pair of members is compared in the methods that have both. The methods disagree on it if two put it in opposite orders, each by more than any stated margin, and it's otherwise too close to tell if one is within that margin. Signs are counted likewise. A percentage is null where the mean size is within the margin. Agreement between methods doesn't show that they're right.", "quantities": [{"quantity": "the binding energy against the free atoms or radicals, in eV, with the Fermi level at mid-gap in the material that each member names", "methods_and_checks": [{"for": ["0%: a dangling bond on Ga, backed by three N, with GaN"], "about": "Plane-wave PAW DFT, with waves that fade out about a cutoff of 510 eV and end at 561, the one k-point (¼, ¼, ¼) and 0.01 eV of Gaussian smearing. The meta-GGA r²SCAN and the screened hybrid HSE06 each relaxed all the atoms, at a fixed lattice. The learned potential PET-MAD proposed the forms. Each defect is in its lowest held charge, and a group such as OH is whole unless a note says otherwise. A layer's band edges are calculated apart, in the same functional on a k-mesh, and lined up by the potential at its inner atoms. They are the bulk material's, and lack a thin layer's confinement, though a monolayer's are those of the lone sheet. A crystal's have r²SCAN's shift from spin–orbit coupling, which nothing else has, and a glass's lie in the tails of its bands. Against 10 measured activation energies of H₂'s reaction with dangling bonds and of the H's loss, with zero-point terms, HSE06 was 0.35 eV off on average (16% of their size). That missed our marks, but beat predicting no change between like cases. The others' mean misses were: HISS 0.36 eV (17%), r²SCAN 0.39 eV (18%). At the Si and Ge of a channel, its barriers counted from H₂ in the gas were on average 0.33 eV too low (21%), and its energies to free an H atom 0.48 eV too high (18%). Some of the measured barriers count from H₂ dissolved in the oxide, which could move that first error by 0.1 eV (6%) either way. Those are all in Si, SiGe, SiC or SiO₂, and no other material's, passivant's or step's energy was checked. r²SCAN's anharmonic X–H stretches were on average 2.6% from 12 measured ones, some of them on free surfaces. That failed our check, as it did no better between like cases than predicting no change. Against 10 measured levels of dangling bonds at Si and SiC under SiO₂, HSE06 was 0.58 eV off on average (28% of the gap). That failed our check, as it did no better between like cases than predicting no change. On Si its +1/0 levels were on average 0.31 eV too low (28%), and its 0/−1 levels 0.13 eV too high (12%). On SiC those of a C adatom over a second-layer C, which may not be the measured centre, were 2.01 eV too high (62%). On the hollow site, which was tried afterwards, its +1/0 level was 0.43 eV too low (13%), and its 0/−1 level 0.92 eV too high (28%). Against 46 measured levels of main-group defects in bulk crystals, placed in the middle of such stacks' channels, HSE06 gave a value for 43, and was 0.13 eV off on average (7% of the gap). That missed our marks, but beat predicting no change between like cases. Against 24 measured levels of transition metals placed likewise, HSE06 was 0.18 eV off on average (13% of the gap). That passed our check. Against 9 measured levels in insulators, which are less surely assigned, HSE06 gave a value for 7, and was 0.54 eV off on average (8% of the insulator's calculated gap), mostly too low. That missed our marks, but beat predicting no change between like cases. Against 36 measured valence offsets at insulators, HSE06 was 0.73 eV off on average (36% of their size), mostly too low. That missed our marks, but beat predicting no change between like cases. HSE06's isotropic hyperfine couplings were a median of 22% from 9 measured ones. That missed our marks, but beat predicting no change between like cases. For Si₃N₄ on the polar faces of GaN, the HSE06 barrier for holes from amorphous Si₃N₄ into GaN, at its (0001) face, is 0.10 eV (23%) over the median of 4 laboratories' measurements, which span 1.6 eV. For Si₃N₄ on the polar faces of GaN, the HSE06 barrier for holes from GaN into amorphous Si₃N₄, at its (000-1) face, is 0.51 eV (11% of the latter layer's calculated gap) under the median of 2 laboratories' measurements. At the nitride's K centre (a dangling bond on Si with three N behind it), HSE06 had the neutral's spin on that Si, as measured, at 6 of 6 sites, and the measured negative U at 2 of 6 sites (with no value at 1). The mean of its two levels was 1.22 eV too low (27% of the gap). This is no independent check. "}, {"for": ["25%: a dangling bond on Al, backed by three N, with Al₀.₂₅Ga₀.₇₅N"], "about": "Plane-wave PAW DFT, with waves that fade out about a cutoff of 510 eV and end at 561, the one k-point (¼, ¼, ¼) and 0.01 eV of Gaussian smearing. The meta-GGA r²SCAN and the screened hybrid HSE06 each relaxed all the atoms, at a fixed lattice. The learned potential PET-MAD proposed the forms. Each defect is in its lowest held charge, and a group such as OH is whole unless a note says otherwise. A layer's band edges are calculated apart, in the same functional on a k-mesh, and lined up by the potential at its inner atoms. They are the bulk material's, and lack a thin layer's confinement, though a monolayer's are those of the lone sheet. A crystal's have r²SCAN's shift from spin–orbit coupling, which nothing else has, and a glass's lie in the tails of its bands. Against 10 measured activation energies of H₂'s reaction with dangling bonds and of the H's loss, with zero-point terms, HSE06 was 0.35 eV off on average (16% of their size). That missed our marks, but beat predicting no change between like cases. The others' mean misses were: HISS 0.36 eV (17%), r²SCAN 0.39 eV (18%). At the Si and Ge of a channel, its barriers counted from H₂ in the gas were on average 0.33 eV too low (21%), and its energies to free an H atom 0.48 eV too high (18%). Some of the measured barriers count from H₂ dissolved in the oxide, which could move that first error by 0.1 eV (6%) either way. Those are all in Si, SiGe, SiC or SiO₂, and no other material's, passivant's or step's energy was checked. r²SCAN's anharmonic X–H stretches were on average 2.6% from 12 measured ones, some of them on free surfaces. That failed our check, as it did no better between like cases than predicting no change. Against 10 measured levels of dangling bonds at Si and SiC under SiO₂, HSE06 was 0.58 eV off on average (28% of the gap). That failed our check, as it did no better between like cases than predicting no change. On Si its +1/0 levels were on average 0.31 eV too low (28%), and its 0/−1 levels 0.13 eV too high (12%). On SiC those of a C adatom over a second-layer C, which may not be the measured centre, were 2.01 eV too high (62%). On the hollow site, which was tried afterwards, its +1/0 level was 0.43 eV too low (13%), and its 0/−1 level 0.92 eV too high (28%). Against 46 measured levels of main-group defects in bulk crystals, placed in the middle of such stacks' channels, HSE06 gave a value for 43, and was 0.13 eV off on average (7% of the gap). That missed our marks, but beat predicting no change between like cases. Against 24 measured levels of transition metals placed likewise, HSE06 was 0.18 eV off on average (13% of the gap). That passed our check. Against 9 measured levels in insulators, which are less surely assigned, HSE06 gave a value for 7, and was 0.54 eV off on average (8% of the insulator's calculated gap), mostly too low. That missed our marks, but beat predicting no change between like cases. Against 36 measured valence offsets at insulators, HSE06 was 0.73 eV off on average (36% of their size), mostly too low. That missed our marks, but beat predicting no change between like cases. HSE06's isotropic hyperfine couplings were a median of 22% from 9 measured ones. That missed our marks, but beat predicting no change between like cases. For Si₃N₄ on the polar faces of Al₀.₂₅Ga₀.₇₅N, the HSE06 barrier for holes from Al₀.₂₅Ga₀.₇₅N into amorphous Si₃N₄, at its (0001) face, is 0.83 eV (19% of the latter layer's calculated gap) under one laboratory's measurement. For Si₃N₄ on the polar faces of Al₀.₂₅Ga₀.₇₅N, the HSE06 barrier for electrons from Al₀.₂₅Ga₀.₇₅N into amorphous Si₃N₄, at its (0001) face, is 0.70 eV (94%) over one laboratory's measurement. At the nitride's K centre (a dangling bond on Si with three N behind it), HSE06 had the neutral's spin on that Si, as measured, at 6 of 6 sites, and the measured negative U at 2 of 6 sites (with no value at 1). The mean of its two levels was 1.22 eV too low (27% of the gap). This is no independent check. "}], "members": [{"member": "0%: a dangling bond on Ga, backed by three N, with GaN", "note": "At mid-gap HSE06 has the charge +1 when bare, and 0 with the passivant. In HSE06's charge −1 the passivant has left the defect's own atoms, and bonds to Si194. In HSE06's charge −2 the passivant has left the defect's own atoms, and bonds to Si194. At the valence edge the capped site is only metastable, as HSE06 puts it 2.95 eV over the bare defect and a separate proton. The energies given are the capped site's, and no form with the H as a proton beside the bare defect is counted. With the passivant: In HSE06's charge −1 and −2 every held start rebonded, so that the defect left the site at which it was made, or spread into the glass. A level to a charge that stayed includes that rearrangement, which needn't be undone when the carrier returns. With the passivant: In HSE06's charge −1 and −2 one of the stack's own H atoms has left its bond (N185–H186), which makes another defect. Its energy and levels include that reaction.", "HSE06": 2.37, "HISS": 2.49, "r²SCAN": 2.67}, {"member": "25%: a dangling bond on Al, backed by three N, with Al₀.₂₅Ga₀.₇₅N", "note": "At mid-gap HSE06 has the charge +1 when bare, and 0 with the passivant. At the valence edge the capped site is only metastable, as HSE06 puts it 3.62 eV over the bare defect and a separate proton. The energies given are the capped site's, and no form with the H as a proton beside the bare defect is counted.", "HSE06": 2.26, "HISS": 2.34, "r²SCAN": 2.58}], "agreement": {"margin": 0.05, "all methods": {"on_each_member's_sign": {"agree": 2, "disagree": 0}, "on_each_pair's_order": {"agree": 1, "disagree": 0}}, "HISS against HSE06": {"on_each_member's_sign": {"agree": 2, "disagree": 0}, "on_each_pair's_order": {"agree": 1, "disagree": 0}, "mean_difference": 0.1, "mean_absolute_difference_as_percent_of_the_mean_size": 4.3, "mean_absolute_difference_in_changes_between_members_as_percent_of_their_mean_size": 36.4}, "r²SCAN against HSE06": {"on_each_member's_sign": {"agree": 2, "disagree": 0}, "on_each_pair's_order": {"agree": 1, "disagree": 0}, "mean_difference": 0.31, "mean_absolute_difference_as_percent_of_the_mean_size": 13.4, "mean_absolute_difference_in_changes_between_members_as_percent_of_their_mean_size": 18.2}}}, {"quantity": "the energy that passivation takes up, in eV, with atoms exchanged with their elements and the Fermi level at mid-gap in the material that each member names", "methods_and_checks": [{"for": ["0%: a dangling bond on Ga, backed by three N, with GaN"], "about": "Plane-wave PAW DFT, with waves that fade out about a cutoff of 510 eV and end at 561, the one k-point (¼, ¼, ¼) and 0.01 eV of Gaussian smearing. The meta-GGA r²SCAN and the screened hybrid HSE06 each relaxed all the atoms, at a fixed lattice. The learned potential PET-MAD proposed the forms. Each defect is in its lowest held charge, and a group such as OH is whole unless a note says otherwise. A layer's band edges are calculated apart, in the same functional on a k-mesh, and lined up by the potential at its inner atoms. They are the bulk material's, and lack a thin layer's confinement, though a monolayer's are those of the lone sheet. A crystal's have r²SCAN's shift from spin–orbit coupling, which nothing else has, and a glass's lie in the tails of its bands. Against 10 measured activation energies of H₂'s reaction with dangling bonds and of the H's loss, with zero-point terms, HSE06 was 0.35 eV off on average (16% of their size). That missed our marks, but beat predicting no change between like cases. The others' mean misses were: HISS 0.36 eV (17%), r²SCAN 0.39 eV (18%). At the Si and Ge of a channel, its barriers counted from H₂ in the gas were on average 0.33 eV too low (21%), and its energies to free an H atom 0.48 eV too high (18%). Some of the measured barriers count from H₂ dissolved in the oxide, which could move that first error by 0.1 eV (6%) either way. Those are all in Si, SiGe, SiC or SiO₂, and no other material's, passivant's or step's energy was checked. r²SCAN's anharmonic X–H stretches were on average 2.6% from 12 measured ones, some of them on free surfaces. That failed our check, as it did no better between like cases than predicting no change. Against 10 measured levels of dangling bonds at Si and SiC under SiO₂, HSE06 was 0.58 eV off on average (28% of the gap). That failed our check, as it did no better between like cases than predicting no change. On Si its +1/0 levels were on average 0.31 eV too low (28%), and its 0/−1 levels 0.13 eV too high (12%). On SiC those of a C adatom over a second-layer C, which may not be the measured centre, were 2.01 eV too high (62%). On the hollow site, which was tried afterwards, its +1/0 level was 0.43 eV too low (13%), and its 0/−1 level 0.92 eV too high (28%). Against 46 measured levels of main-group defects in bulk crystals, placed in the middle of such stacks' channels, HSE06 gave a value for 43, and was 0.13 eV off on average (7% of the gap). That missed our marks, but beat predicting no change between like cases. Against 24 measured levels of transition metals placed likewise, HSE06 was 0.18 eV off on average (13% of the gap). That passed our check. Against 9 measured levels in insulators, which are less surely assigned, HSE06 gave a value for 7, and was 0.54 eV off on average (8% of the insulator's calculated gap), mostly too low. That missed our marks, but beat predicting no change between like cases. Against 36 measured valence offsets at insulators, HSE06 was 0.73 eV off on average (36% of their size), mostly too low. That missed our marks, but beat predicting no change between like cases. HSE06's isotropic hyperfine couplings were a median of 22% from 9 measured ones. That missed our marks, but beat predicting no change between like cases. For Si₃N₄ on the polar faces of GaN, the HSE06 barrier for holes from amorphous Si₃N₄ into GaN, at its (0001) face, is 0.10 eV (23%) over the median of 4 laboratories' measurements, which span 1.6 eV. For Si₃N₄ on the polar faces of GaN, the HSE06 barrier for holes from GaN into amorphous Si₃N₄, at its (000-1) face, is 0.51 eV (11% of the latter layer's calculated gap) under the median of 2 laboratories' measurements. At the nitride's K centre (a dangling bond on Si with three N behind it), HSE06 had the neutral's spin on that Si, as measured, at 6 of 6 sites, and the measured negative U at 2 of 6 sites (with no value at 1). The mean of its two levels was 1.22 eV too low (27% of the gap). This is no independent check. "}, {"for": ["25%: a dangling bond on Al, backed by three N, with Al₀.₂₅Ga₀.₇₅N"], "about": "Plane-wave PAW DFT, with waves that fade out about a cutoff of 510 eV and end at 561, the one k-point (¼, ¼, ¼) and 0.01 eV of Gaussian smearing. The meta-GGA r²SCAN and the screened hybrid HSE06 each relaxed all the atoms, at a fixed lattice. The learned potential PET-MAD proposed the forms. Each defect is in its lowest held charge, and a group such as OH is whole unless a note says otherwise. A layer's band edges are calculated apart, in the same functional on a k-mesh, and lined up by the potential at its inner atoms. They are the bulk material's, and lack a thin layer's confinement, though a monolayer's are those of the lone sheet. A crystal's have r²SCAN's shift from spin–orbit coupling, which nothing else has, and a glass's lie in the tails of its bands. Against 10 measured activation energies of H₂'s reaction with dangling bonds and of the H's loss, with zero-point terms, HSE06 was 0.35 eV off on average (16% of their size). That missed our marks, but beat predicting no change between like cases. The others' mean misses were: HISS 0.36 eV (17%), r²SCAN 0.39 eV (18%). At the Si and Ge of a channel, its barriers counted from H₂ in the gas were on average 0.33 eV too low (21%), and its energies to free an H atom 0.48 eV too high (18%). Some of the measured barriers count from H₂ dissolved in the oxide, which could move that first error by 0.1 eV (6%) either way. Those are all in Si, SiGe, SiC or SiO₂, and no other material's, passivant's or step's energy was checked. r²SCAN's anharmonic X–H stretches were on average 2.6% from 12 measured ones, some of them on free surfaces. That failed our check, as it did no better between like cases than predicting no change. Against 10 measured levels of dangling bonds at Si and SiC under SiO₂, HSE06 was 0.58 eV off on average (28% of the gap). That failed our check, as it did no better between like cases than predicting no change. On Si its +1/0 levels were on average 0.31 eV too low (28%), and its 0/−1 levels 0.13 eV too high (12%). On SiC those of a C adatom over a second-layer C, which may not be the measured centre, were 2.01 eV too high (62%). On the hollow site, which was tried afterwards, its +1/0 level was 0.43 eV too low (13%), and its 0/−1 level 0.92 eV too high (28%). Against 46 measured levels of main-group defects in bulk crystals, placed in the middle of such stacks' channels, HSE06 gave a value for 43, and was 0.13 eV off on average (7% of the gap). That missed our marks, but beat predicting no change between like cases. Against 24 measured levels of transition metals placed likewise, HSE06 was 0.18 eV off on average (13% of the gap). That passed our check. Against 9 measured levels in insulators, which are less surely assigned, HSE06 gave a value for 7, and was 0.54 eV off on average (8% of the insulator's calculated gap), mostly too low. That missed our marks, but beat predicting no change between like cases. Against 36 measured valence offsets at insulators, HSE06 was 0.73 eV off on average (36% of their size), mostly too low. That missed our marks, but beat predicting no change between like cases. HSE06's isotropic hyperfine couplings were a median of 22% from 9 measured ones. That missed our marks, but beat predicting no change between like cases. For Si₃N₄ on the polar faces of Al₀.₂₅Ga₀.₇₅N, the HSE06 barrier for holes from Al₀.₂₅Ga₀.₇₅N into amorphous Si₃N₄, at its (0001) face, is 0.83 eV (19% of the latter layer's calculated gap) under one laboratory's measurement. For Si₃N₄ on the polar faces of Al₀.₂₅Ga₀.₇₅N, the HSE06 barrier for electrons from Al₀.₂₅Ga₀.₇₅N into amorphous Si₃N₄, at its (0001) face, is 0.70 eV (94%) over one laboratory's measurement. At the nitride's K centre (a dangling bond on Si with three N behind it), HSE06 had the neutral's spin on that Si, as measured, at 6 of 6 sites, and the measured negative U at 2 of 6 sites (with no value at 1). The mean of its two levels was 1.22 eV too low (27% of the gap). This is no independent check. "}], "members": [{"member": "0%: a dangling bond on Ga, backed by three N, with GaN", "note": "At mid-gap HSE06 has the charge +1 when bare, and 0 with the passivant. In HSE06's charge −1 the passivant has left the defect's own atoms, and bonds to Si194. In HSE06's charge −2 the passivant has left the defect's own atoms, and bonds to Si194. At the valence edge the capped site is only metastable, as HSE06 puts it 2.95 eV over the bare defect and a separate proton. The energies given are the capped site's, and no form with the H as a proton beside the bare defect is counted. With the passivant: In HSE06's charge −1 and −2 every held start rebonded, so that the defect left the site at which it was made, or spread into the glass. A level to a charge that stayed includes that rearrangement, which needn't be undone when the carrier returns. With the passivant: In HSE06's charge −1 and −2 one of the stack's own H atoms has left its bond (N185–H186), which makes another defect. Its energy and levels include that reaction.", "HSE06": -0.11, "HISS": -0.23, "r²SCAN": -0.33}, {"member": "25%: a dangling bond on Al, backed by three N, with Al₀.₂₅Ga₀.₇₅N", "note": "At mid-gap HSE06 has the charge +1 when bare, and 0 with the passivant. At the valence edge the capped site is only metastable, as HSE06 puts it 3.62 eV over the bare defect and a separate proton. The energies given are the capped site's, and no form with the H as a proton beside the bare defect is counted.", "HSE06": 0.0, "HISS": -0.08, "r²SCAN": -0.24}], "agreement": {"margin": 0.05, "all methods": {"on_each_member's_sign": {"agree": 1, "disagree": 0, "too_close_to_tell": 1}, "on_each_pair's_order": {"agree": 1, "disagree": 0}}, "HISS against HSE06": {"on_each_member's_sign": {"agree": 1, "disagree": 0, "too_close_to_tell": 1}, "on_each_pair's_order": {"agree": 1, "disagree": 0}, "mean_difference": -0.1, "mean_absolute_difference_as_percent_of_the_mean_size": 181.8, "mean_absolute_difference_in_changes_between_members_as_percent_of_their_mean_size": 36.4}, "r²SCAN against HSE06": {"on_each_member's_sign": {"agree": 1, "disagree": 0, "too_close_to_tell": 1}, "on_each_pair's_order": {"agree": 1, "disagree": 0}, "mean_difference": -0.23, "mean_absolute_difference_as_percent_of_the_mean_size": 418.2, "mean_absolute_difference_in_changes_between_members_as_percent_of_their_mean_size": 18.2}}}]}